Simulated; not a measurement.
{"material": "amorphous SiO₂/largely crystalline HfO₂ with an oxide layer of 75% Ca and 25% Nb", "family": "dipole layers between amorphous silica and largely crystalline hafnia", "design": {"dopant": "Nb", "codopant": "Ca", "share": 75}, "added_cations_1e14_per_cm2": {"Ca": 5.44, "Nb": 1.81}, "method": "Learned potentials made this structure. NEP89 quenched the two films, and PET-MAD relaxed them, and then, with every mass set to 25 u, melted the middle of the stack at 5000 K, held it at 3200 K for 4.5 ps, cooled it to 1400 K in 9 ps and then to 100 K, and relaxed it. r²SCAN at 500 eV (PAW, Γ point, dipole correction) then relaxed it for up to 12 steps, towards 0.12 eV/Å. Atoms tagged 0 stayed where the potentials put them, and those tagged 2 moved as one body. The undoped stacks' and crystalline oxides' values were calculated beforehand in the DFT code, with the same PAW files. A threshold shift is the vacuum step of a blank, which is the same stack with a layer of HfO₂, less this stack's.", "check_against_measurements": "This method missed its check: for six elements, differences between mean shifts were 0.32 V off, where 0.25 was allowed and predicting no change gives 0.44. That supports a large change's direction, and not its size. The other quantities are unchecked. No measured shift was compared for Ca. No measured shift was compared for Nb.", "limits": "There is no silicon channel, gate metal or fixed charge, and the layer was put at the interface by hand. The potentials have no explicit long-range electrostatics. PET-MAD's energies favour large dipoles more than r²SCAN's do, so it probably exaggerates differences between layers. The slab's free faces can set its gap. The melt's height is fixed by an assumed volume for each oxide, which the added thickness mostly repeats.", "note": "This is one small glass. Its step scatters from glass to glass by 0.6 to 1.2 V, depending on the layer, so only the mean of many is a prediction. A state's shares are as the DFT code divides it among the atoms, and another division would give other shares.", "zero_of_the_shifts": "The blank only adds HfO₂ to HfO₂, which should shift nothing, yet its vacuum step lies 0.26 ± 0.05 V from that of the stack with no layer, for an unknown cause. So the zero of these shifts is unsure by about that much, and those from the blank were mostly more negative than the measured ones.", "threshold_shift_of_all_cells_V": {"mean": -0.777, "standard_error": 0.077, "cells": 128, "mean_from_the_stack_with_no_layer": -0.513}, "r2SCAN": {"vacuum_step_hafnia_less_silica_eV": -0.37, "slab_gap_eV": 3.65, "highest_filled_state_shares": {"O": 0.94, "Si": 0.0, "Hf": 0.04, "Ca": 0.01, "Nb": 0.0}, "lowest_empty_state_shares": {"O": 0.34, "Si": 0.01, "Hf": 0.07, "Ca": 0.01, "Nb": 0.57}, "threshold_shift_V": -0.775, "largest_force_left_eV_per_angstrom": 0.089, "dopants": {"Ca": {"effective_coordination_number": 4.55, "oxygen_bond_angstrom": 2.351, "share_of_its_oxygens_on_Si": 0.53, "share_of_its_oxygens_on_Hf": 0.42}, "Nb": {"effective_coordination_number": 4.26, "oxygen_bond_angstrom": 1.893, "share_of_its_oxygens_on_Si": 0.22, "share_of_its_oxygens_on_Hf": 0.56}}, "Si_O_Si_bridges": 41, "oxygens_on_one_Si": 14, "O_O_bonds": 0}, "structure_from_the_learned_potentials": {"cell_angstrom": [10.5, 10.5, 29.0], "elements": "O O O O O O O O O Si O O Si Si O Si Si Si O O O O O O O Si O O O O O Si O O O O O O O O O O Si Si Si O Si O O O Si O O O Si Si O O Si Si Si O Si O Si Si O O Si O Si Si O Hf O O Hf Hf Hf O O Hf Hf O O O O Hf O O O O Hf Hf Hf Hf Hf O O O O Hf Hf O O O Hf O Hf O O O Hf Hf O O Hf O O Hf O Hf O O O Hf Hf O O O O O O Hf O O O O O O O O O O O O O Ca O Ca Ca O Ca Nb O O Ca O O Nb Ca O O", "tags": "0110111011010100010100100010011100100001110011011111110100010000010011112111221212211112112211111122211222221222112122222212122111112212221211111111111111111111111", "positions_angstrom": [[2.528, 2.356, 7.865], [2.529, 8.16, 10.982], [9.511, 0.036, 10.667], [9.384, 2.866, 5.592], [2.032, 4.274, 14.132], [0.156, 4.125, 12.036], [7.19, 0.273, 11.811], [5.701, 1.542, 8.25], [5.284, 2.309, 10.964], [1.476, 7.4, 10.021], [9.777, 0.232, 5.862], [1.172, 5.972, 10.67], [1.121, 2.605, 8.639], [8.291, 1.1, 10.949], [4.651, 5.591, 5.323], [5.046, 5.304, 8.477], [5.757, 1.38, 6.638], [10.415, 9.704, 9.623], [10.267, 6.33, 7.678], [2.173, 4.683, 18.341], [6.161, 8.542, 7.98], [0.676, 4.146, 8.483], [5.374, 9.373, 13.01], [8.3, 8.687, 6.311], [2.06, 7.514, 8.463], [2.782, 2.344, 6.247], [3.072, 0.054, 11.735], [6.246, 7.569, 5.537], [6.214, 5.723, 7.445], [0.035, 8.16, 10.1], [1.507, 10.153, 9.55], [10.232, 5.474, 11.272], [2.756, 3.814, 5.559], [6.211, 10.37, 6.163], [7.604, 1.972, 9.778], [10.495, 1.789, 7.798], [9.468, 9.701, 8.317], [2.093, 6.323, 6.154], [4.251, 1.66, 6.024], [4.176, 9.365, 9.486], [0.93, 2.291, 10.253], [6.378, 8.457, 10.678], [6.706, 8.83, 6.483], [8.045, 3.649, 6.179], [2.868, 9.705, 10.433], [4.522, 3.42, 13.629], [3.29, 5.213, 6.141], [8.004, 8.545, 12.863], [9.112, 2.162, 11.838], [4.892, 6.652, 9.44], [3.644, 4.699, 14.215], [5.712, 4.082, 9.32], [4.08, 4.89, 15.752], [9.459, 6.44, 12.27], [1.117, 7.121, 7.192], [3.538, 4.193, 19.028], [1.428, 1.684, 5.598], [7.371, 4.934, 5.351], [9.78, 4.975, 8.444], [0.2, 2.548, 11.712], [6.162, 5.963, 5.84], [6.855, 2.518, 6.202], [9.676, 9.382, 6.746], [8.59, 4.231, 7.619], [10.389, 1.69, 6.166], [5.391, 8.264, 9.387], [3.717, 4.89, 7.671], [0.492, 8.458, 6.501], [6.682, 9.214, 12.125], [9.276, 5.203, 9.965], [6.02, 2.442, 9.576], [8.346, 6.967, 13.359], [3.555, 9.098, 23.677], [5.153, 1.637, 19.513], [0.033, 5.555, 19.897], [0.562, 6.235, 17.276], [1.806, 2.698, 23.247], [1.807, 7.947, 23.245], [6.999, 4.346, 18.245], [7.058, 6.658, 23.614], [3.565, 0.285, 20.062], [3.556, 5.283, 22.147], [5.307, 7.946, 23.246], [3.295, 2.804, 19.852], [3.885, 5.446, 19.986], [7.006, 6.103, 13.355], [7.04, 5.502, 20.017], [0.06, 0.033, 22.146], [8.958, 0.602, 18.016], [3.472, 7.844, 19.077], [0.054, 3.848, 23.671], [5.305, 9.413, 21.858], [1.793, 1.409, 19.62], [3.56, 9.391, 17.581], [5.399, 7.02, 19.434], [0.074, 9.607, 18.139], [10.468, 4.425, 18.06], [7.089, 8.088, 19.798], [0.057, 6.659, 23.613], [3.558, 1.408, 23.62], [1.807, 4.162, 21.855], [7.154, 9.598, 18.241], [0.297, 7.659, 15.709], [8.809, 9.417, 21.854], [1.809, 1.436, 21.665], [8.81, 6.688, 21.659], [8.806, 2.696, 23.24], [0.057, 9.1, 23.671], [8.895, 1.84, 19.606], [7.054, 3.847, 23.666], [5.303, 1.434, 21.659], [7.058, 1.407, 23.61], [8.814, 6.948, 19.505], [1.648, 6.858, 18.998], [5.306, 6.685, 21.662], [2.53, 1.808, 15.381], [5.305, 2.697, 23.24], [8.806, 4.165, 21.852], [8.812, 1.437, 21.658], [0.056, 5.282, 22.145], [1.809, 6.684, 21.662], [7.057, 0.03, 22.144], [0.014, 0.29, 20.004], [3.557, 3.85, 23.673], [10.215, 9.504, 16.094], [7.056, 5.282, 22.145], [3.557, 0.032, 22.151], [0.152, 8.083, 19.58], [1.143, 8.321, 14.107], [5.828, 5.963, 17.794], [5.509, 8.58, 17.862], [1.805, 0.32, 17.966], [1.809, 9.411, 21.853], [8.808, 7.949, 23.242], [6.957, 0.3, 19.868], [3.556, 6.657, 23.617], [0.057, 1.408, 23.617], [5.304, 4.163, 21.851], [1.62, 8.365, 17.483], [7.057, 9.098, 23.67], [6.994, 2.763, 19.578], [8.809, 3.077, 17.891], [0.247, 2.798, 19.439], [6.892, 3.054, 16.35], [9.52, 1.662, 15.038], [8.664, 5.539, 18.025], [3.992, 6.04, 13.365], [3.288, 8.346, 13.42], [4.792, 0.727, 17.785], [5.248, 6.849, 15.788], [4.634, 2.68, 16.143], [0.43, 3.541, 16.301], [5.616, 4.87, 12.12], [1.148, 2.751, 14.796], [7.186, 0.228, 16.328], [9.101, 7.103, 14.789], [4.654, 1.205, 12.677], [8.765, 8.44, 18.005], [3.794, 8.654, 15.808], [8.249, 1.718, 16.404], [10.147, 10.147, 13.894], [4.876, 3.558, 18.281], [0.864, 1.797, 12.995]]}, "structure_after_r2SCAN": {"cell_angstrom": [10.5, 10.5, 29.0], "elements": "O O O O O O O O O Si O O Si Si O Si Si Si O O O O O O O Si O O O O O Si O O O O O O O O O O Si Si Si O Si O O O Si O O O Si Si O O Si Si Si O Si O Si Si O O Si O Si Si O Hf O O Hf Hf Hf O O Hf Hf O O O O Hf O O O O Hf Hf Hf Hf Hf O O O O Hf Hf O O O Hf O Hf O O O Hf Hf O O Hf O O Hf O Hf O O O Hf Hf O O O O O O Hf O O O O O O O O O O O O O Ca O Ca Ca O Ca Nb O O Ca O O Nb Ca O O", "tags": "0110111011010100010100100010011100100001110011011111110100010000010011112111221212211112112211111122211222221222112122222212122111112212221211111111111111111111111", "positions_angstrom": [[2.528, 2.356, 7.865], [2.564, 8.128, 10.931], [9.598, 0.097, 10.634], [9.384, 2.866, 5.592], [2.284, 4.127, 13.933], [0.232, 4.11, 12.015], [7.265, 0.286, 11.71], [5.701, 1.542, 8.25], [5.272, 2.217, 10.915], [1.477, 7.391, 10.011], [9.777, 0.232, 5.862], [1.171, 5.954, 10.619], [1.121, 2.605, 8.639], [8.356, 1.148, 10.904], [4.651, 5.591, 5.323], [5.046, 5.304, 8.477], [5.757, 1.38, 6.638], [10.449, 9.709, 9.6], [10.267, 6.33, 7.678], [2.621, 4.771, 18.051], [6.161, 8.542, 7.98], [0.676, 4.146, 8.483], [5.465, 9.398, 12.919], [8.3, 8.687, 6.311], [2.06, 7.514, 8.463], [2.782, 2.344, 6.247], [3.054, -0.023, 11.724], [6.246, 7.569, 5.537], [6.214, 5.723, 7.445], [0.05, 8.178, 10.117], [1.542, 10.132, 9.493], [10.258, 5.442, 11.258], [2.756, 3.814, 5.559], [6.211, 10.37, 6.163], [7.647, 2.043, 9.756], [10.495, 1.789, 7.798], [9.468, 9.701, 8.317], [2.093, 6.323, 6.154], [4.251, 1.66, 6.024], [4.204, 9.359, 9.464], [0.974, 2.276, 10.216], [6.438, 8.441, 10.622], [6.706, 8.83, 6.483], [8.045, 3.649, 6.179], [2.889, 9.675, 10.394], [4.82, 3.472, 13.457], [3.29, 5.213, 6.141], [8.104, 8.572, 12.723], [9.18, 2.187, 11.818], [4.896, 6.653, 9.43], [3.853, 4.681, 14.042], [5.71, 4.085, 9.33], [4.313, 4.891, 15.56], [9.467, 6.387, 12.25], [1.117, 7.121, 7.192], [4.023, 4.237, 18.62], [1.428, 1.684, 5.598], [7.371, 4.934, 5.351], [9.78, 4.975, 8.444], [0.276, 2.54, 11.675], [6.162, 5.963, 5.84], [6.855, 2.518, 6.202], [9.676, 9.382, 6.746], [8.59, 4.231, 7.619], [10.389, 1.69, 6.166], [5.407, 8.255, 9.38], [3.717, 4.89, 7.671], [0.492, 8.458, 6.501], [6.764, 9.244, 12.037], [9.272, 5.173, 9.967], [6.034, 2.434, 9.569], [8.408, 7.037, 13.316], [4.019, 9.123, 23.248], [5.617, 1.654, 19.086], [0.48, 5.571, 19.49], [1.021, 6.178, 16.829], [2.27, 2.722, 22.818], [2.27, 7.972, 22.815], [7.462, 4.392, 17.814], [7.521, 6.682, 23.184], [4.017, 0.316, 19.627], [4.019, 5.308, 21.717], [5.77, 7.971, 22.816], [3.76, 2.845, 19.433], [4.43, 5.467, 19.572], [7.034, 6.222, 13.408], [7.498, 5.537, 19.585], [0.523, 0.058, 21.717], [9.351, 0.611, 17.654], [3.902, 7.86, 18.698], [0.517, 3.873, 23.241], [5.768, 9.438, 21.428], [2.254, 1.478, 19.206], [3.966, 9.426, 17.23], [5.857, 7.054, 19.011], [0.526, 9.67, 17.798], [10.959, 4.419, 17.704], [7.58, 8.116, 19.35], [0.52, 6.684, 23.184], [4.021, 1.433, 23.19], [2.27, 4.187, 21.426], [7.635, 9.583, 17.82], [0.469, 7.694, 15.503], [9.272, 9.442, 21.424], [2.272, 1.46, 21.236], [9.273, 6.713, 21.23], [9.27, 2.72, 22.81], [0.52, 9.125, 23.242], [9.34, 1.887, 19.209], [7.517, 3.871, 23.237], [5.766, 1.459, 21.23], [7.521, 1.432, 23.181], [9.273, 6.952, 19.088], [2.085, 6.889, 18.629], [5.77, 6.71, 21.232], [3.106, 1.554, 14.777], [5.768, 2.721, 22.811], [9.269, 4.19, 21.423], [9.275, 1.462, 21.228], [0.519, 5.307, 21.716], [2.272, 6.709, 21.232], [7.52, 0.055, 21.715], [0.486, 0.333, 19.587], [4.02, 3.874, 23.243], [10.68, 9.662, 15.744], [7.519, 5.307, 21.715], [4.02, 0.056, 21.721], [0.567, 8.105, 19.22], [1.261, 8.155, 13.82], [6.304, 6.014, 17.363], [5.928, 8.649, 17.495], [2.263, 0.355, 17.567], [2.272, 9.436, 21.424], [9.271, 7.974, 22.812], [7.377, 0.316, 19.43], [4.019, 6.682, 23.187], [0.52, 1.432, 23.187], [5.767, 4.188, 21.421], [1.986, 8.372, 17.145], [7.52, 9.123, 23.241], [7.462, 2.798, 19.138], [9.293, 3.096, 17.452], [0.672, 2.841, 19.127], [7.315, 3.077, 15.95], [9.996, 1.76, 14.763], [9.144, 5.541, 17.613], [4.134, 6.017, 13.162], [3.436, 8.3, 13.276], [5.198, 0.795, 17.35], [5.594, 6.826, 15.367], [5.066, 2.661, 15.785], [1.261, 3.115, 16.32], [5.796, 4.9, 11.998], [1.598, 2.516, 14.62], [7.637, 0.213, 15.922], [9.178, 7.224, 14.717], [4.579, 1.192, 12.688], [9.274, 8.408, 17.523], [4.123, 8.645, 15.488], [8.659, 1.738, 16.045], [10.481, 10.108, 13.566], [5.347, 3.593, 17.87], [1.077, 1.712, 12.788]]}, "run_times": ["melt and quench of 2 cells with the learned potential PET-MAD, 64 runs (163 atoms): 3,437 to 7,328 s each on 4 vCPUs (AMD EPYC).", "r²SCAN relaxation, 128 runs (163 atoms): 124 to 927 s each on 16 vCPUs (AMD EPYC, Intel Xeon).", "HSE06 single point, 4 runs (163 atoms): 582 to 1,084 s each on 16 vCPUs (AMD EPYC, Intel Xeon)."]}